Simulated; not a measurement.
{"formula": "NaYGe2O6", "space_group": "C2/c", "property": "effective masses", "method": {"name": "r²SCAN without spin–orbit coupling or phonons, as the bare bands' conductivity masses, averaged over each edge's carriers at 300 K", "program": "The DFT code and BoltzTraP2 26.3.1", "known_error": "We have no test on bands as narrow as its holes', whose masses depend strongly on the functional, and whose real carriers often hop as small polarons, while in our tests the electrons' masses of 12 semiconductors were 8% off HSE06's."}, "notes": ["A carrier's mass is the harmonic mean over directions.", "The distance to the next band is the least at one k-point, among the states within 0.1 eV of the edge.", "Coordinates of k are in the reciprocal axes of the conventional cell.", "The remaining notes are on the crystal's structure and ground state.", "The gap in r²SCAN is typically 20 to 30% too narrow, by our tests."], "structure": {"cell": {"a": 10.49, "b": 9.588, "c": 5.669, "beta": 107.2}, "sites": [["Na", "4e", 0, 0.1898, 0.25], ["Y", "4e", 0, 0.608, 0.25], ["Ge", "8f", 0.2086, 0.0871, 0.742], ["O", "8f", 0.1176, 0.4202, 0.1511], ["O", "8f", 0.1385, 0.2484, 0.6628], ["O", "8f", 0.1422, 0.0165, 0.972]], "relaxed_in": "r²SCAN", "starting_structure": "a calculated one from the Alexandria database"}, "values": {"electron_mass_mₑ": 0.45, "electron_masses_by_direction_mₑ": {"at 8° from c": 0.39, "at 8° from the normal to the bc plane": 0.47, "along b": 0.53}, "electron_density_of_states_mass_mₑ": 0.45, "effective_density_of_conduction_states_at_300_K_per_cm3": 7.5e+18, "conduction_bottom_at": "Γ", "distance_to_the_next_conduction_band_eV": 1.76, "hole_mass_mₑ": 7.4, "hole_masses_by_direction_mₑ": {"at 20° from [10−1]": 4.9, "along b": 6.5, "at 14° from [101]": 21}, "hole_density_of_states_mass_mₑ": 7.4, "effective_density_of_valence_states_at_300_K_per_cm3": 5e+20, "valence_top_at": "zone-boundary point k = (1, 0, 0)", "distance_to_the_next_valence_band_eV": 0.0}, "ground_state": {"method": "r²SCAN", "program": "dft", "energy_above_hull_meV_per_atom": 12, "magnetic_order": "none"}, "run_times": {"this_property": ["r²SCAN single point with band energies, 5 runs (20 atoms, 36 k-points): from 9 s (bands at 188 k-points) to 14 s (bands at 320 k-points) on 16 vCPUs (AMD EPYC), summing to 60 s.", "r²SCAN single point with band energies (20 atoms, 36 k-points, bands at 12 k-points): 11 s on 4 vCPUs (AMD EPYC).", "BoltzTraP2, band interpolation and Boltzmann transport (20 atoms, 8 bands, 507 irreducible k-points): 29 s on 4 vCPUs (AMD EPYC).", "Together these used 19 vCPU-minutes."]}}